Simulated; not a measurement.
{"formula": "EuPO4", "space_group": "P2_1/c", "property": "band gap and magnetic moments under pressure", "method": {"name": "r²SCAN, from cells of slightly less and more volume with the shape and atoms relaxed, at 0 K", "program": "dft", "known_error": "In our tests of r²SCAN on nine mostly stiff crystals without moments, the gap's dE/d ln V was on average 1.0 eV from the measured one and its dE/dP 7 meV per GPa, though a soft crystal's error per GPa can be many times that, and those tests say nothing of a magnet's slopes."}, "notes": ["The remaining notes are on the crystal's structure and ground state.", "r²SCAN puts Eu's filled 4f levels too high, which narrows the gap of a compound of divalent Eu or closes it, and its volume can be 5% too small. It also binds trivalent Eu too weakly, by about 0.6 eV for each Eu atom beyond its usual error, in our test against measurement.", "Beside the open 4f shell of trivalent Ce, Eu or Yb, the gap in r²SCAN usually opens at the 4f levels, and was 4 to 8 times too narrow in our tests on five oxides.", "r²SCAN can choose the wrong magnetic order, or give one to a crystal that really has none."], "caution": "The crystal's structure or ground state is in some doubt; see the notes after the results.", "structure": {"cell": {"a": 6.365, "b": 6.909, "c": 8.056, "beta": 126.37}, "sites": [["Eu", "4e", 0.1841, 0.1581, 0.2788], ["P", "4e", 0.3099, 0.6626, 0.1969], ["O", "4e", 0.1196, 0.6641, 0.6168], ["O", "4e", 0.1882, 0.5052, 0.2502], ["O", "4e", 0.3395, 0.6031, 0.0278], ["O", "4e", 0.409, 0.2122, 0.1217]], "relaxed_in": "r²SCAN", "starting_structure": "a measured one from the Crystallography Open Database"}, "values": {"gap_slope_with_pressure_meV_per_GPa": 23.3, "gap_slope_with_log_volume_eV": -2.68, "least_direct_gap_slope_with_log_volume_eV": -2.73, "log_moment_slope_with_log_volume": 0.19, "hydrostatic_bulk_modulus_GPa": 115}, "measured": ["Measured: bulk modulus 127 GPa (polycrystal)."], "ground_state": {"method": "r²SCAN", "program": "dft", "energy_above_hull_meV_per_atom": 0, "band_gap_eV": 0.36, "magnetic_order": "ferromagnetic"}, "notes_on_the_results": {"notes": ["With 1% less and more volume (steps of 0.01 in ln V), and the shape and atoms relaxed, in the same magnetic order, the pressure changes by +1.18 and −1.12 GPa, which is a bulk modulus of 115 GPa. Each 1% of volume changes a by 0.27%, b by 0.32% and c by 0.26%, and the angles too.", "The r²SCAN gap changes by +27 meV when squeezed and by −27 meV when stretched, so dE/d ln V is −2.68 eV and dE/dP is 23.3 meV per GPa.", "The least direct gap changes by +28 meV when squeezed and by −27 meV when stretched, so its dE/d ln V is −2.73 eV and its dE/dP is 23.8 meV per GPa.", "The integral of the spin density's size, which is 1.05 μB per atom, changes by −0.19% when squeezed and by +0.20% when stretched, so d ln m/d ln V is 0.19. The net moment doesn't change.", "The remaining notes are on the crystal's structure and ground state.", "Its Eu has a moment of about 6 μB, which marks it as trivalent, or nearly so. The real trivalent ion has no moment in its ground state, since its orbital moment, which is left out here, cancels its spin. r²SCAN also puts its one empty majority-spin 4f level at or just above the Fermi level, which closes any real gap or makes it far too narrow."]}, "run_times": {"this_property": ["r²SCAN relaxation in a fixed cell, 7 runs (24 atoms, 144 k-points, spin-polarised): from 40 s (3 steps) to 89 s (5 steps) on 16 vCPUs (AMD EPYC), summing to 7.7 min.", "r²SCAN single point with band energies, 3 runs (24 atoms, 144 k-points, spin-polarised): from 29 s (bands at 63 k-points) to 35 s (bands at 62 k-points) on 16 vCPUs (AMD EPYC), summing to 99 s.", "Together these used 2.5 vCPU-hours."]}}